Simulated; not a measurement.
{"formula": "Sr4FeIrO8", "space_group": "Cmmm", "property": "magnetic ground state among collinear orders", "method": {"name": "r²SCAN+U (U = 2.5 eV on Fe)", "program": "dft", "known_error": "On oxides and halides with a U in our tests, it told rightly whether a magnet has a net moment or is an antiferromagnet in 158 of 184, missed measured ordered moments by 0.3 μB on average, and gave an order to 10 of 11 that really have none. Its competing phases and elements may have used one too. Put on one zero, their energies agreed within 0.13 meV per atom in nine of ten, but about one magnetic run in fifty ended in another state."}, "notes": ["The moments are spins alone, and a site's is that within a sphere whose radius is about 0.4 of its atom's shortest bond. That holds only a third to three quarters of a 4d or 5d ion's spin.", "A label such as O1 counts that element's sites, in the structure's order."], "caution": "Some of these results are doubtful; see the notes after them.", "structure": {"cell": {"a": 5.547, "b": 12.523, "c": 5.576}, "sites": [["Sr", "4i", 0, 0.355, 0], ["Sr", "4j", 0, 0.1431, 0.5], ["Fe", "2a", 0, 0, 0], ["Ir", "2c", 0.5, 0, 0.5], ["O", "4i", 0, 0.1613, 0], ["O", "4j", 0, 0.3407, 0.5], ["O", "8o", 0.2529, 0, 0.2529]], "relaxed_in": "r²SCAN+U (U = 2.5 eV on Fe)", "starting_structure": "a calculated one, made by putting other elements into a structure from the Materials Project or the Crystallography Open Database and relaxing it with the learned potential PET-OMat"}, "values": {"magnetic_order": "ferromagnetic", "kind_of_order_is_decided_in_this_method": false, "net_moment_μB_per_formula_unit": 7.0, "magnetisation_T": 0.42, "site_moments_μB": {"Fe": 3.94, "Ir": 0.88, "O1": 0.17, "O2": 0.1, "O3": 0.21}, "spin_polarisation_at_fermi_level_percent": -100, "whole_band_gap_of_the_insulating_spin_eV": 3.58, "list_of_orders": [{"order": "parallel spins", "energy_meV_per_magnetic_atom": 0}, {"order": "spins opposed in none of the Fe–Ir pairs at 3.93 Å and all of the Fe–Fe pairs at 6.85 Å", "energy_meV_per_magnetic_atom": 3.9}, {"order": "spins opposed in 1/4 of the Fe–Ir pairs at 3.93 Å and 1/4 of the Fe–Fe pairs at 6.85 Å", "energy_meV_per_magnetic_atom": 5.8}, {"order": "Fe opposed to Ir (spins opposed in all of the Fe–Ir pairs at 3.93 Å and none of the Fe–Fe pairs at 6.85 Å)", "energy_meV_per_magnetic_atom": 56}]}, "ground_state": {"method": "r²SCAN+U", "program": "dft", "energy_above_hull_meV_per_atom": 0}, "notes_on_the_results": {"notes": ["By their coarse meshes of k-points, the list's energies can be several meV off.", "The polarisation is averaged over about 0.1 eV, and is negative since it favours the minority spin.", "The magnetic order is undecided, since the lowest states are too close to rank with confidence. One of them has opposed spins and no net moment, and the values are for another. The pairs that O bridges at over 140° are Fe–O–Ir at 3.93 Å (180°).", "No state is clearly lower than this one, of those found from ten collinear starts. The list's distances and energies, per Fe or Ir atom, are from rougher runs with fewer k-points, on the structure relaxed from parallel spins. With the two compared states relaxed and with the full k-points, the best other state (spins opposed in 1/4 of the Fe–Ir pairs at 3.93 Å and 1/4 of Fe–Fe at 6.85 Å) lies 0.8 meV per Fe or Ir atom lower. That is so slight that parallel spins are shown by convention. The list leaves out further states, from +12.2 up.", "The electrons with a U may settle in several states, and this is the lowest that a search found in this cell.", "The ground state's Fermi level lies about 0.6 eV below a gap of about 1.0 eV, with 2 holes between them for every 14 atoms. It is a half-metal, with its gap in the majority spin.", "Its bands and formation energy have no values with spin–orbit coupling, since the run with it ended with other moments than the run without, which may or may not be the coupling's doing.", "The sizes of their spin moments in μB with the coupling, and in brackets without it, are: Fe 3.94 (3.94), Ir 0.00 (0.88), O 0.02 to 0.13 (0.10 to 0.21), net 4.83 (7.00) per formula unit.", "The crystal comes out as a metal with its U, which suits insulators: a U favours moments, and an order of charges or orbitals that would open a gap can be missed.", "The ground state leaves out spin–orbit coupling, which is strong on Ir, and can change or remove the moments, and with them the order and any gap."]}}